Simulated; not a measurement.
{"material": "amorphous SnO₂", "defect": "Al in place of Sn", "method": "These results are calculated by density functional theory, in the hybrid HSE06 unless a key names another functional. The film is modelled by 6 periodic cells, with no surface, which were chosen from 8 for a low energy and a wide gap. First the learned potential PET-MAD-S 1.6 quenched them from the melt at about 60 K/ps, with springs to keep hot anions from pairing. r²SCAN then aged each by keeping whichever of over 100 local disturbances lowered it, and r²SCAN+rVV10 relaxed it to zero stress. Plain r²SCAN then relaxed its atoms once more. Each site is a random Sn atom of a cell. The film only relaxes about the defect, and isn't melted or annealed with it, so an impurity that was there during growth may be bonded otherwise. Our plane-wave PAW DFT code relaxed each charge at fixed volume and spin, first in r²SCAN (500 eV) from distorted starts and from the neighbouring charges' structures, and then in HSE06 (450 eV) from the best of those, at the k-point (¼, ¼, ¼), with Γ too for the band edges. Spin–orbit coupling and zero-point motion are left out. Charged cells have Kumagai and Oba's correction, and vertical levels that of Gake et al., both in our own code, with the film's dielectric constants from perturbation theory in r²SCAN, at Γ in one to three of its cells.", "known_error": "In our tests, mostly on vacancies, H and main-group guests in oxides and nitrides, a site's thermodynamic level in HSE06 moved by 0.05 eV in VASP at the same structures (root mean square), by 0.2 in a cell four times as large, and by 0.2 with 60% more starts, which moved a mean of six sites by 0.1. Most hardly moved, and a few by 1 eV or more. Those starts moved HSE06's vertical levels by 0.4 eV, and formation energies in both HSE06 and r²SCAN by 0.2, apart from two sites in Si₃N₄. Where we compared them, HSE06's gaps of such cells lay from about 1.5 eV under measured ones (SiO₂ and AlN) to about 1 over (Nb₂O₅), so whether a level near an edge is in a real film's gap isn't settled.", "check_against_measurements": "In HSE06, eleven vertical levels in amorphous oxides were 0.9 eV from measured absorption, photoemission and detrapping energies (root mean square), which misses our bar of 0.6, though an absorption also has the attraction that these leave out. The error in a change was 1.2 eV, against 2.1 for predicting none. HSE06's thermodynamic levels in two silicate glasses failed against redox potentials in melts: under 80% of pairs were in order, and changes were worse than predicting none. A melt compensates each charge and these cells don't, and the errors follow the defect's charge, by about 1 eV for each unit.", "definitions": "A level is the Fermi level at which two relaxed charges are equal in energy, whatever barrier lies between them. A vertical level keeps the atoms of its first charge, and has no attraction between electron and hole. Each method's edges are its own highest filled and lowest empty levels of the same cell with nothing added. They can be tail states, and they and the film's own traps can lie on the miscoordinated atoms that a fast quench leaves. U is the level at which a charge gains an electron less that at which it loses one. It is given only at sites where every carrier is on or beside the defect, and the spin on the Al changes in both steps with no bond between anions made or broken, so its mean needn't be the difference of the mean levels. A carrier counts as spread if under about half of it lies in a sphere of 15 atoms' volume. So small a cell can't hold a shallow, hydrogen-like state. A state with no unpaired electron is spin-restricted. Each method has its own state of each charge, which is the lowest that it found, except that one with a spread carrier has to be 0.7 eV lower to count, and one with a carrier trapped elsewhere 0.5 eV. Charges that weren't tried can be lower, as the film itself can trap further carriers. A bond is any contact within 0.45 Å of the covalent radii's sum that no third atom bridges at over 80°. Formation energies have the Fermi level at the method's own valence edge, and exchange atoms with fcc Al and grey Sn. They leave out what the glass itself gained, where undoing the defect shows a gain. If the Al held all the change, its formal valence would be the charge plus 4.", "charges_tried": ["0", "−1"], "sites": 6, "levels": [{"charges": "0/−1", "above_valence_edge_in_hse06_ev": {"mean": 0.98, "standard_deviation": 0.27, "sites": 6}, "below_conduction_edge_in_hse06_ev": {"mean": 1.33, "standard_deviation": 0.21, "sites": 6}, "above_valence_edge_by_site_in_hse06_ev": [1.24, 0.73, 1.38, 0.82, 0.95, 0.76], "above_valence_edge_where_all_carriers_are_on_or_beside_the_defect_in_hse06_ev": {"mean": 0.9, "standard_deviation": 0.21, "sites": 5}, "above_valence_edge_in_r2scan_ev": {"mean": 0.26, "standard_deviation": 0.22, "sites": 6}, "notes_on_hse06": ["At 5 of the 6 sites the spin changes on the atoms beside the Al, and hardly on the Al itself.", "At 1 of the 6 sites a carrier lies mainly on the film's atoms beyond the defect's first neighbours at charge 0, in a trap that the film has anyway or that the defect made."]}], "vertical_levels": [{"from_charge": "0", "to_charge": "−1", "above_valence_edge_in_hse06_ev": {"mean": 2.64, "standard_deviation": 0.16, "sites": 5}, "below_conduction_edge_in_hse06_ev": {"mean": -0.34, "standard_deviation": 0.19, "sites": 5}, "above_valence_edge_by_site_in_hse06_ev": [2.84, 2.61, null, 2.76, 2.46, 2.51], "notes_on_hse06": ["At 5 of the 6 sites it lies within the conduction band.", "At 1 of the 6 sites there is no value, as a carrier lay away from the defect, the orbital nearest the gap wasn't the defect's, the changed state wasn't found on it, or a calculation failed. The mean leaves such sites out."]}], "states_in_hse06": [{"charge": "0", "sites_by_where_its_carriers_lie": {"on or beside the defect": 5, "some trapped elsewhere in the film": 1}, "sites_where_it_is_the_lowest_of_the_charges_tried_somewhere_in_the_gap": 6, "sites_by_unpaired_electrons": {"1": 6}, "sites_by_element_with_most_spin": {"O": 6}, "the_guests_spin_and_bonds_are_of": "the 5 of these sites with no carrier elsewhere", "spin_on_the_added_Al_where_the_state_has_unpaired_electrons": {"mean": -0.01, "standard_deviation": 0.0, "sites": 5}, "bonds_of_the_added_Al": {"O": {"mean_number": 5.6, "mean_length_angstrom": 1.92}}, "formation_energy_in_r2scan_ev": {"mean": -1.76, "standard_deviation": 0.39, "sites": 6}}, {"charge": "−1", "sites_where_it_is_the_lowest_of_the_charges_tried_somewhere_in_the_gap": 6, "sites_by_unpaired_electrons": {"0": 6}, "bonds_of_the_added_Al": {"O": {"mean_number": 5.3, "mean_length_angstrom": 1.91}}, "formation_energy_in_r2scan_ev": {"mean": -1.49, "standard_deviation": 0.33, "sites": 6}}], "film": {"cells": 6, "atoms_in_a_cell": {"O": 70, "Sn": 35}, "atoms_of_all_its_cells_by_number_of_bonds_in_r2scan": {"O": {"2": 32, "3": 369, "4": 19}, "Sn": {"5": 31, "6": 161, "7": 18}}, "density_in_r2scan_rvv10_g_per_cm3": 6.65, "static_dielectric_constant_in_r2scan": 14.85, "electronic_dielectric_constant_in_r2scan": 4.44, "gap_in_hse06_ev": 2.31, "gap_in_r2scan_ev": 1.22, "cells_found_to_trap_one_hole_stably_with_nothing_added_in_hse06": "6 of 6", "level_of_that_hole_above_valence_edge_in_hse06_ev": {"mean": 0.95, "standard_deviation": 0.16, "sites": 6}, "cells_found_to_trap_one_electron_stably_with_nothing_added_in_hse06": "0 of 6"}, "run_times": ["a batch of r²SCAN relaxations in our DFT code, 60 runs (105 atoms): 14 to 735 s each on 16 vCPUs (AMD EPYC).", "a batch of r²SCAN single points in our DFT code, 6 runs (105 atoms): 9 to 14 s each on 16 vCPUs (AMD EPYC).", "a batch of HSE06 relaxations in our DFT code, 30 runs (105 atoms): 82 to 3,202 s each on 16 vCPUs (AMD EPYC).", "a batch of HSE06 single points in our DFT code, 11 runs (105 atoms): 34 to 126 s each on 16 vCPUs (AMD EPYC)."]}